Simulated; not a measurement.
{"formula": "TeSe2", "space_group": "R-3m", "property": "surface energy and band edges", "of": {"face": "(1 0 -1 10)", "termination": "Se, with Se at 1.77 Å, Te at 2.02 Å and Se at 3.53 Å beneath it as cut"}, "method": {"name": "r²SCAN+rVV10 on a slab, with HSE06 for the band edges that are marked so", "program": "dft", "known_error": "In our tests on ten faces, ionisation energies were on average 0.4 eV off in HSE06 and 0.8 in r²SCAN, and up to 1.1 and 1.7 too low (MgO), and seven faces' affinities 0.3 and 0.4 eV off on average, and up to 0.9 and 1.2; the surface energy is untested."}, "notes": ["Layers, chains or molecules can stay where the learned potential left them, with forces under the limit, so the outer atoms' moves are unsure.", "The cut isn't flat, but goes round some atoms.", "The cut breaks 3.9 Te–Se (2.81 Å) bonds per nm², for the two new faces together.", "The slab is bare and stoichiometric. A learned potential (PET-OMat) chose its cut and starting positions, from which r²SCAN+rVV10 relaxed it, with its middle held. A reconstruction may have been missed.", "The values leave out spin–orbit coupling."], "caution": "The crystal's structure or ground state is in some doubt; see the notes after the results.", "values": {"surface_energy_J_per_m2": 0.27, "ionisation_energy_eV": 5.48, "electron_affinity_eV": 5.25, "ionisation_energy_hse06_eV": 5.59, "electron_affinity_hse06_eV": 5.15, "gap_at_face_eV": 0.23, "tensile_surface_stress_averaged_over_directions_N_per_m": 0.1, "outer_atoms_move_out_from_slab_middle_A": {"Se": 0.02}}, "structure": {"cell": {"a": 3.92, "c": 20.69}, "sites": [["Te", "3a", 0, 0, 0], ["Se", "6c", 0, 0, 0.4141]], "relaxed_in": "r²SCAN+rVV10", "starting_structure": "a calculated one from the Open Quantum Materials Database", "slab": {"atoms": 36, "thickness_A": 21.2, "surface_cell": {"a": 3.92, "b": 13.25, "gamma": 90.0}}}, "ground_state": {"method": "r²SCAN+rVV10", "program": "dft", "energy_above_hull_meV_per_atom": 48, "magnetic_order": "none"}, "notes_on_the_results": {"notes": ["The remaining notes are on the crystal's structure and ground state.", "The crystal lies 48 meV per atom above another structure of this formula, one from the Materials Project in space group C2, whose strongest bonds, judged by their lengths, form chains.", "In r²SCAN+rVV10, a gap as narrow as this crystal's is often half the real one, or less."]}, "run_times": {"this_property": ["The learned potential PET-OMat, first guess at the structure, which DFT may not use (3 atoms): 7 s on 4 vCPUs (AMD EPYC).", "The learned potential PET-OMat, screening and relaxations of candidate slabs, 3 runs (at most 128 atoms): from 27 s (1 face) to 52 s (12 faces) on 16 vCPUs, summing to 1.9 min.", "r²SCAN+rVV10 relaxation in a fixed cell, 2 runs (36 k-points, cell with vacuum): 11 s (6 atoms, 4 steps) and 12 s (9 atoms, 2 steps) on 4 vCPUs (AMD EPYC).", "r²SCAN+rVV10 relaxation in a fixed cell, 4 runs (12 k-points, cell with vacuum): from 30 s (33 atoms, 5 steps) to 54 s (36 atoms, 7 steps) on 16 vCPUs, summing to 2.6 min.", "r²SCAN+rVV10 single point, 6 runs: from 7 s (6 atoms, 25 k-points, cell with vacuum) to 23 s (3 atoms, 480 k-points) on 4 vCPUs (AMD EPYC), summing to 78 s.", "r²SCAN+rVV10 single point, 6 runs (cell with vacuum): from 15 s (24 atoms, 10 k-points) to 32 s (36 atoms, 24 k-points) on 16 vCPUs (AMD EPYC), summing to 2.2 min.", "r²SCAN+rVV10 single point with band energies, 3 runs: from 6 s (3 atoms, 196 k-points, bands at 1 k-point) to 15 s (9 atoms, 64 k-points, bands at 16 k-points, cell with vacuum) on 4 vCPUs (AMD EPYC), summing to 27 s.", "r²SCAN+rVV10 single point with band energies, 2 runs (24 k-points, bands at 21 k-points, cell with vacuum): 42 s (33 atoms) and 62 s (36 atoms) on 16 vCPUs (AMD EPYC).", "HSE06 single point with band energies, 2 runs (3 atoms, 196 k-points, bands at 3 k-points): 20 to 24 s each on 16 vCPUs (Intel Xeon).", "HSE06 single point, 3 runs (cell with vacuum): from 8 s (6 atoms, 25 k-points) to 93 s (27 atoms, 10 k-points) on 16 vCPUs (AMD EPYC), summing to 2.7 min.", "Together these used 3.3 vCPU-hours.", "These runs were for 3 cuts of its faces together."]}}